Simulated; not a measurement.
{"formula": "TiNb3", "space_group": "P4/mmm", "property": "relaxed structure and formation energy", "method": {"name": "r²SCAN", "program": "dft", "known_error": "On alloys and other crystals with few anions or none in our tests, it missed measured formation enthalpies by 0.05 eV per atom and volumes by 1.5% on average. Its competing phases and elements may have used any of our builds. Put on one zero, their energies agreed within 0.13 meV per atom in nine of ten, but about one magnetic run in fifty ended in another state."}, "notes": ["A learned potential took the relaxation's first steps, and DFT finished it. No distortion of lower symmetry was looked for, except any that an order of spins or orbitals brings, so the crystal may be unstable against one.", "The hull is built from a list of measured and predicted phases of these elements, in the same method. Most of those were relaxed by a learned potential and then loosely by DFT, which in a few left the potential's cell as it was.", "In our tests the cohesive energies of 22 transition metals missed by 0.4 eV per atom on average, and a compound carries its elements' errors in proportion.", "The states at the Fermi level are averaged over about 0.1 eV.", "A label such as Nb1 counts that element's sites, in the structure's order.", "The formation energy is relative to ω-Ti (lower in r²SCAN than its usual form) and bcc Nb.", "r²SCAN can give a metal moments that are too large, or that the real one lacks, and can choose the wrong order."], "values": {"formation_energy_eV_per_atom": 0.041, "energy_above_hull_meV_per_atom": 41, "cohesive_energy_eV_per_atom": 5.95, "band_gap_eV": 0.0, "states_at_fermi_level_per_eV_per_atom": 1.47, "unenhanced_sommerfeld_coefficient_mJ_per_K2_per_mol_of_atoms": 3.47, "density_g_per_cm3": 7.59, "volume_Å3_per_atom": 17.87, "magnetic_order": "antiferromagnetic", "kind_of_order_is_decided_in_this_method": true, "net_moment_μB_per_formula_unit": 0.0, "dimensions_of_bonding": 3, "is_polar": false, "nearest_neighbours_Å": {"Nb–Nb": 2.83, "Ti–Nb": 2.87}, "neighbours": {"Ti": "10 Nb (8 at 2.87 and 2 at 3.27 Å) and 4 Ti at 3.31 Å", "Nb1": "12 Nb (8 at 2.83 and 4 at 3.31 Å) and 2 Ti at 3.27 Å", "Nb2": "10 Nb (4 at 2.83 and 6 at 3.20 to 3.34 Å) and 4 Ti at 2.87 Å"}, "lowest_mixture_of_other_formulas": [{"formula": "Nb", "share_of_atoms": 0.75}, {"formula": "Ti", "share_of_atoms": 0.25}], "energy_above_that_mixture_meV_per_atom": 41}, "measured": ["Measured on Ti0.25Nb0.75 (alloy, Im-3m): Sommerfeld coefficient 10.4 mJ/(K²·mol of atoms) (normal state, low-temperature specific heat).", "Measured on Ti0.25Nb0.75 (alloy, Im-3m): Sommerfeld coefficient 10.4 mJ/(K²·mol of atoms) (low-temperature specific heat)."], "structure": {"cell": {"a": 3.306, "c": 6.54}, "sites": [["Ti", "1a", 0, 0, 0], ["Nb", "1b", 0, 0, 0.5], ["Nb", "2h", 0.5, 0.5, 0.2557]], "relaxed_in": "r²SCAN", "before_relaxation": {"source": "a calculated one from the Alexandria database", "space_group": "P4/mmm", "cell": {"a": 3.314, "c": 6.529}, "sites": [["Ti", "1a", 0, 0, 0], ["Nb", "1b", 0, 0, 0.5], ["Nb", "2h", 0.5, 0.5, 0.2536]]}}, "notes_on_the_results": {"notes": ["Another structure of this formula, one from OQMD in space group Fm-3m, lies 1 meV per atom above the crystal, which counts as a tie, and has nearly the same volume."]}, "run_times": {"relaxation_and_ground_state": ["The learned potential PET-MAD, first guess at the structure, which DFT may not use (4 atoms): 10 s on 4 vCPUs (Intel Xeon).", "r²SCAN single point, 15 runs: from 6 s (4 atoms, 128 k-points, spin-polarised) to 35 s (8 atoms, 256 k-points, spin-polarised, light settings) on 4 vCPUs, summing to 3.4 min.", "r²SCAN single point (8 atoms, 1,372 k-points, spin-polarised): 17 s on 16 vCPUs (Intel Xeon).", "r²SCAN relaxation, 4 runs (4 atoms, 512 k-points, spin-polarised): from 11 s to 27 s (both of those: 5 steps) on 4 vCPUs, summing to 69 s.", "r²SCAN relaxation, 5 runs: from 6 s (4 atoms, 2,744 k-points, 5 steps) to 18 s (8 atoms, 1,372 k-points, spin-polarised, 4 steps) on 16 vCPUs, summing to 62 s.", "r²SCAN single point with band energies (8 atoms, 1,372 k-points, bands at 157 k-points, spin-polarised): 16 s on 16 vCPUs (AMD EPYC).", "Together these used 44 vCPU-minutes."]}}